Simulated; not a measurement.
{"series": "Ions by the loss of F from TiF(NMe2)ₙ, in the gas", "what_changes": "the number of NMe2 ligands, n", "about": "These values are gathered from the members' own records, and the series may have further members that aren't given here. A pair of members is compared in the methods that have both. The methods disagree on it if two put it in opposite orders, each by more than any stated margin, and it's otherwise too close to tell if one is within that margin. Signs are counted likewise. A percentage is null where the mean size is within the margin. Agreement between methods doesn't show that they're right.", "quantities": [{"quantity": "the threshold at 0 K of dissociative attachment, with the electron on what is lost, in eV", "methods_and_checks": ["A threshold is the least energy that an electron has to bring for the parts at rest, with no barrier or resonance calculated, and a negative one means that the step gives out energy. Single points in PySCF, in a triple-zeta basis with diffuse functions (quadruple zeta for CCSD(T)), on ωB97X-D3(BJ) structures, with a shared spin–orbit shift and, unless the value is vertical, zero-point energy. A member may never have been made. Each ion has the lowest form that any start reached. Other isomers weren't searched for, and may lie lower. Thresholds of attachment aren't checked against measurements."], "members": [{"member": "e⁻ + TiF → Ti + F⁻", "note": "The methods disagree on the spin of Ti: the quintet is lower in r²SCAN-D4, by up to 0.37 eV. The relaxed Ti is taken as the triplet in every method.", "ωB97M-V": 2.41, "PBE0-D3(BJ)": 2.83, "r²SCAN-D4": 3.28, "B2GP-PLYP-D3(BJ)": 2.35, "CCSD(T)": 2.36}, {"member": "e⁻ + TiF(NMe2) → Ti(NMe2) + F⁻", "note": "The doublet of Ti(NMe2) lies too close to its quartet to be sure of its spin.", "ωB97M-V": 3.17, "PBE0-D3(BJ)": 3.15, "r²SCAN-D4": 3.29, "B2GP-PLYP-D3(BJ)": 3.21, "CCSD(T)": 3.33}], "agreement": {"margin": 0.05, "all methods": {"on_each_member's_sign": {"agree": 2, "disagree": 0}, "on_each_pair's_order": {"agree": 0, "disagree": 0, "too_close_to_tell": 1}}, "PBE0-D3(BJ) against ωB97M-V": {"on_each_member's_sign": {"agree": 2, "disagree": 0}, "on_each_pair's_order": {"agree": 1, "disagree": 0}, "mean_difference": 0.2, "mean_absolute_difference_as_percent_of_the_mean_size": 7.9, "mean_absolute_difference_in_changes_between_members_as_percent_of_their_mean_size": 57.9}, "r²SCAN-D4 against ωB97M-V": {"on_each_member's_sign": {"agree": 2, "disagree": 0}, "on_each_pair's_order": {"agree": 0, "disagree": 0, "too_close_to_tell": 1}, "mean_difference": 0.495, "mean_absolute_difference_as_percent_of_the_mean_size": 17.7, "mean_absolute_difference_in_changes_between_members_as_percent_of_their_mean_size": 98.7}, "B2GP-PLYP-D3(BJ) against ωB97M-V": {"on_each_member's_sign": {"agree": 2, "disagree": 0}, "on_each_pair's_order": {"agree": 1, "disagree": 0}, "mean_difference": -0.01, "mean_absolute_difference_as_percent_of_the_mean_size": 1.8, "mean_absolute_difference_in_changes_between_members_as_percent_of_their_mean_size": 13.2}, "CCSD(T) against ωB97M-V": {"on_each_member's_sign": {"agree": 2, "disagree": 0}, "on_each_pair's_order": {"agree": 1, "disagree": 0}, "mean_difference": 0.055, "mean_absolute_difference_as_percent_of_the_mean_size": 3.8, "mean_absolute_difference_in_changes_between_members_as_percent_of_their_mean_size": 27.6}}}, {"quantity": "the threshold at 0 K of dissociative ionisation, in eV", "methods_and_checks": ["A threshold is the least energy that an electron has to bring for the parts at rest, with no barrier or resonance calculated, and a negative one means that the step gives out energy. Single points in PySCF, in a triple-zeta basis with diffuse functions (quadruple zeta for CCSD(T)), on ωB97X-D3(BJ) structures, with a shared spin–orbit shift and, unless the value is vertical, zero-point energy. A member may never have been made. Each ion has the lowest form that any start reached. Other isomers weren't searched for, and may lie lower. The check that follows covers only the members that are marked as within it. On 16 measured thresholds of dissociative ionisation (of halomethanes, three hydrides and three carbonyls), ωB97M-V is off by a mean of 0.25 eV (2.1%), which passes the limit of 3% that was set beforehand, as do its trends."], "members": [{"member": "e⁻ + TiF → Ti⁺ + F + 2 e⁻", "note": "ωB97M-V is 0.44 eV from CCSD(T) for this value, so the main value is unsure.", "ωB97M-V": 12.34, "PBE0-D3(BJ)": 12.47, "r²SCAN-D4": 12.68, "B2GP-PLYP-D3(BJ)": 12.52, "CCSD(T)": 12.78}, {"member": "e⁻ + TiF(NMe2) → Ti(NMe2)⁺ + F + 2 e⁻", "note": "In B2GP-PLYP-D3(BJ), Ti(NMe2)⁺ slid away from the electronic state that it started in.", "ωB97M-V": 12.31, "PBE0-D3(BJ)": 12.27, "r²SCAN-D4": 12.44, "B2GP-PLYP-D3(BJ)": 12.45, "CCSD(T)": 12.59}], "agreement": {"margin": 0.05, "all methods": {"on_each_member's_sign": {"agree": 2, "disagree": 0}, "on_each_pair's_order": {"agree": 0, "disagree": 0, "too_close_to_tell": 1}}, "PBE0-D3(BJ) against ωB97M-V": {"on_each_member's_sign": {"agree": 2, "disagree": 0}, "on_each_pair's_order": {"agree": 0, "disagree": 0, "too_close_to_tell": 1}, "mean_difference": 0.045, "mean_absolute_difference_as_percent_of_the_mean_size": 0.7, "mean_absolute_difference_in_changes_between_members_as_percent_of_their_mean_size": null}, "r²SCAN-D4 against ωB97M-V": {"on_each_member's_sign": {"agree": 2, "disagree": 0}, "on_each_pair's_order": {"agree": 0, "disagree": 0, "too_close_to_tell": 1}, "mean_difference": 0.235, "mean_absolute_difference_as_percent_of_the_mean_size": 1.9, "mean_absolute_difference_in_changes_between_members_as_percent_of_their_mean_size": null}, "B2GP-PLYP-D3(BJ) against ωB97M-V": {"on_each_member's_sign": {"agree": 2, "disagree": 0}, "on_each_pair's_order": {"agree": 0, "disagree": 0, "too_close_to_tell": 1}, "mean_difference": 0.16, "mean_absolute_difference_as_percent_of_the_mean_size": 1.3, "mean_absolute_difference_in_changes_between_members_as_percent_of_their_mean_size": null}, "CCSD(T) against ωB97M-V": {"on_each_member's_sign": {"agree": 2, "disagree": 0}, "on_each_pair's_order": {"agree": 0, "disagree": 0, "too_close_to_tell": 1}, "mean_difference": 0.36, "mean_absolute_difference_as_percent_of_the_mean_size": 2.9, "mean_absolute_difference_in_changes_between_members_as_percent_of_their_mean_size": null}}}, {"quantity": "the threshold at 0 K of dissociative attachment, with the electron on what remains, in eV", "methods_and_checks": ["A threshold is the least energy that an electron has to bring for the parts at rest, with no barrier or resonance calculated, and a negative one means that the step gives out energy. Single points in PySCF, in a triple-zeta basis with diffuse functions (quadruple zeta for CCSD(T)), on ωB97X-D3(BJ) structures, with a shared spin–orbit shift and, unless the value is vertical, zero-point energy. A member may never have been made. Each ion has the lowest form that any start reached. Other isomers weren't searched for, and may lie lower. Thresholds of attachment aren't checked against measurements."], "members": [{"member": "e⁻ + TiF → Ti⁻ + F", "ωB97M-V": 5.68, "PBE0-D3(BJ)": 5.67, "r²SCAN-D4": 5.74, "B2GP-PLYP-D3(BJ)": 5.82, "CCSD(T)": 5.8}, {"member": "e⁻ + TiF(NMe2) → Ti(NMe2)⁻ + F", "ωB97M-V": 5.73, "PBE0-D3(BJ)": 5.81, "r²SCAN-D4": 6.1, "B2GP-PLYP-D3(BJ)": 5.88, "CCSD(T)": 5.81}], "agreement": {"margin": 0.05, "all methods": {"on_each_member's_sign": {"agree": 2, "disagree": 0}, "on_each_pair's_order": {"agree": 0, "disagree": 0, "too_close_to_tell": 1}}, "PBE0-D3(BJ) against ωB97M-V": {"on_each_member's_sign": {"agree": 2, "disagree": 0}, "on_each_pair's_order": {"agree": 0, "disagree": 0, "too_close_to_tell": 1}, "mean_difference": 0.035, "mean_absolute_difference_as_percent_of_the_mean_size": 0.8, "mean_absolute_difference_in_changes_between_members_as_percent_of_their_mean_size": 180.0}, "r²SCAN-D4 against ωB97M-V": {"on_each_member's_sign": {"agree": 2, "disagree": 0}, "on_each_pair's_order": {"agree": 0, "disagree": 0, "too_close_to_tell": 1}, "mean_difference": 0.215, "mean_absolute_difference_as_percent_of_the_mean_size": 3.8, "mean_absolute_difference_in_changes_between_members_as_percent_of_their_mean_size": 620.0}, "B2GP-PLYP-D3(BJ) against ωB97M-V": {"on_each_member's_sign": {"agree": 2, "disagree": 0}, "on_each_pair's_order": {"agree": 0, "disagree": 0, "too_close_to_tell": 1}, "mean_difference": 0.145, "mean_absolute_difference_as_percent_of_the_mean_size": 2.5, "mean_absolute_difference_in_changes_between_members_as_percent_of_their_mean_size": 20.0}, "CCSD(T) against ωB97M-V": {"on_each_member's_sign": {"agree": 2, "disagree": 0}, "on_each_pair's_order": {"agree": 0, "disagree": 0, "too_close_to_tell": 1}, "mean_difference": 0.1, "mean_absolute_difference_as_percent_of_the_mean_size": 1.8, "mean_absolute_difference_in_changes_between_members_as_percent_of_their_mean_size": 80.0}}}]}